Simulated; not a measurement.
{"formula": "C12H14N4", "space_group": "P-1", "property": "relaxed structure and formation energy", "method": {"name": "r²SCAN+rVV10", "program": "dft", "known_error": "On molecular and organic crystals with hydrogen in our tests, none with a Hubbard U, it put 14 formation energies 0.1 eV per atom below their measured enthalpies, and made volumes 5% too small, on average. Its competing phases and elements may have used any of our builds. Put on one zero, their energies agreed within 0.13 meV per atom in nine of ten, but about one magnetic run in fifty ended in another state."}, "notes": ["The hull is built from a list of measured and predicted phases of these elements, in the same method. Most of those were relaxed by a learned potential and then loosely by DFT, which in a few left the potential's cell as it was.", "The formation energy leaves out zero-point energy, which matters with so much hydrogen, and in our tests those of compounds rich in N–H bonds lay 0.06 to 0.19 eV per atom below their measured enthalpies.", "The cohesive energy is relative to free atoms, and not to free molecules.", "An organic compound can lie far above the hull and still keep, since its bonds change only over high barriers.", "A label such as C1 counts that element's sites, in the structure's order.", "The formation energy is relative to graphite, H₂ molecules and N₂ molecules.", "Our list of phases has no other structure of this formula, so none was compared.", "In a crystal of molecules, the gap in r²SCAN+rVV10 was typically 35 to 45% narrower than by G₀W₀ in our tests."], "values": {"formation_energy_eV_per_atom": -0.049, "energy_above_hull_meV_per_atom": 167, "cohesive_energy_eV_per_atom": 4.86, "band_gap_eV": 2.35, "gap_is_direct": false, "least_direct_gap_eV": 2.48, "density_g_per_cm3": 1.51, "volume_Å3_per_atom": 7.85, "magnetic_order": "none", "dimensions_of_bonding": 0, "is_polar": false, "nearest_neighbours_Å": {"H–N": 1.03, "C–H": 1.08, "C–N": 1.3, "C–C": 1.38}, "neighbours": {"C1 and C2": "1 H at 1.08 Å and 2 C at 1.38 to 1.40 Å (C–C–C 121°)", "C3": "3 C (2 at 1.40 and 1 at 1.47 Å)", "C4 and C5": "2 H at 1.09 to 1.10 Å (107 to 108° apart), 1 N at 1.46 to 1.47 Å and 1 C at 1.55 Å (N–C–C 102 to 106°)", "C6": "2 N at 1.30 and 1.37 Å and 1 C at 1.47 Å", "H1, H2, H3, H4, H5 and H6": "1 C at 1.08 to 1.10 Å", "H7": "1 N at 1.03 Å, facing 1 N at 1.97 Å (N–H···N 160°)", "N1": "2 C at 1.30 and 1.47 Å (107° apart)", "N2": "1 H at 1.03 Å and 2 C at 1.37 and 1.46 Å (C–N–C 108°)"}, "lowest_mixture_of_other_formulas": [{"formula": "NH3", "space_group": "P2_13", "share_of_atoms": 0.533, "formation_energy_eV_per_atom": -0.365, "structure_is_from": "the Materials Project"}, {"formula": "C", "share_of_atoms": 0.383}, {"formula": "CH4", "space_group": "I-43m", "share_of_atoms": 0.083, "formation_energy_eV_per_atom": -0.258, "structure_is_from": "the Materials Project"}], "energy_above_that_mixture_meV_per_atom": 167}, "measured": ["Measured at 100 K: a = 4.886 Å, b = 5.147 Å, c = 10.229 Å, α = 104.41°, β = 93.89° and γ = 94.21° (Kia et al., Acta Crystallographica E, 2008; COD 2220374). The relaxed volume is 4.9% smaller. In the measured cell, the relaxed fractional coordinates put every atom but H within 0.04 Å of its measured place, and every H within 0.18 Å. A measured place of H is often rough, above all where it was found with X-rays, which hardly see H and put it too near the atom that it is bonded to.", "Measured: volume 8.25 Å³/atom (100 K, diffraction)."], "structure": {"cell": {"a": 4.797, "b": 5.087, "c": 10.033, "alpha": 105.15, "beta": 93.02, "gamma": 93.26}, "sites": [["C", "2i", 0.0292, 0.3601, 0.1009], ["C", "2i", 0.1778, 0.7276, 0.0054], ["C", "2i", 0.2093, 0.5899, 0.108], ["C", "2i", 0.2409, 0.0542, 0.6313], ["C", "2i", 0.259, 0.34, 0.6035], ["C", "2i", 0.4281, 0.6873, 0.2211], ["H", "2i", 0.0485, 0.249, 0.1791], ["H", "2i", 0.0314, -0.0034, 0.6575], ["H", "2i", 0.0696, 0.4466, 0.6299], ["H", "2i", 0.2908, 0.8945, 0.5407], ["H", "2i", 0.2947, 0.3329, 0.496], ["H", "2i", 0.3172, 0.9041, 0.0089], ["H", "2i", 0.4929, 0.3144, 0.2647], ["N", "2i", 0.4457, 0.07, 0.748], ["N", "2i", 0.5003, 0.5228, 0.3036]], "relaxed_in": "r²SCAN+rVV10", "before_relaxation": {"source": "a measured one from the Crystallography Open Database", "space_group": "P-1", "cell": {"a": 4.886, "b": 5.147, "c": 10.229, "alpha": 104.41, "beta": 93.89, "gamma": 94.21}, "sites": [["C", "2i", 0.027, 0.3609, 0.1], ["C", "2i", 0.1787, 0.7263, 0.0058], ["C", "2i", 0.2075, 0.5891, 0.1072], ["C", "2i", 0.2453, 0.0567, 0.6334], ["C", "2i", 0.2624, 0.3405, 0.6069], ["C", "2i", 0.4259, 0.6869, 0.2199], ["H", "2i", 0.037, 0.261, 0.1687], ["H", "2i", 0.057, 0.002, 0.6571], ["H", "2i", 0.098, 0.438, 0.6333], ["H", "2i", 0.286, 0.913, 0.5512], ["H", "2i", 0.288, 0.331, 0.5094], ["H", "2i", 0.302, 0.883, 0.0096], ["H", "2i", 0.489, 0.349, 0.2656], ["N", "2i", 0.4497, 0.0721, 0.7494], ["N", "2i", 0.4965, 0.522, 0.3018]]}}, "notes_on_the_results": {"notes": ["DFT reaches this structure both by itself and after a learned potential has taken the relaxation's first steps. No distortion of lower symmetry was looked for, except any that an order of spins or orbitals brings, so the crystal may be unstable against one.", "The strongest bonds, judged by their lengths, form separate C₁₂H₁₄N₄ groups, and the shortest contact between those is H–N at 1.97 Å. Between atoms other than H it is N–N at 2.95 Å.", "No moments survive from a start with parallel spins.", "The band gap is indirect, from the zone-boundary point k = (0.5, −0.5, 0.5) to the zone-boundary point k = (0, 0.5, −0.5). The least direct gap lies at the zone-boundary point k = (0.5, −0.5, 0.5). Here k is in the reciprocal axes of the conventional cell."]}, "run_times": {"relaxation_and_ground_state": ["The learned potential PET-MAD, first guess at the structure, which DFT may not use (30 atoms): 26 s on 4 vCPUs (AMD EPYC).", "r²SCAN+rVV10 single point, 2 runs (30 atoms, 40 k-points, spin-polarised): 8 s each on 16 vCPUs (AMD EPYC).", "r²SCAN+rVV10 relaxation, 5 runs (30 atoms): from 7 s (50 k-points, 2 steps) to 18 s (40 k-points, 15 steps) on 16 vCPUs (AMD EPYC), summing to 57 s.", "r²SCAN+rVV10 single point with band energies, 2 runs (30 atoms, 50 k-points): 7 s (bands at 29 k-points) and 9 s (bands at 156 k-points) on 16 vCPUs (AMD EPYC).", "Together these used 25 vCPU-minutes."]}}